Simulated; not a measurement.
{"formula": "COS", "space_group": "R3m", "property": "Pockels effect", "method": {"name": "r²SCAN perturbation theory for χ⁽²⁾, the Raman tensors and the Born charges, and r²SCAN+rVV10 finite displacements for the vibrations at Γ, in a clamped cell at 0 K and at low optical frequency", "program": "The DFT code, with our own scripts for combining those by Veithen, Gonze and Ghosez's formula", "known_error": "In our tests on ten bulk crystals with gaps over 1.5 eV in r²SCAN, a main entry was typically 16% from the measured one and 0.6 to 1.3 times it, but three or four times off against films of AlN and GaN, and other entries were rougher."}, "notes": ["r is in Voigt's notation, with x along a and z along c. Symmetry gives the entries that aren't listed, and all change sign in the inverted crystal.", "Each largest value is over all polarisations of the light and directions of the field. The field's sense, which isn't given, is the one that makes r positive, and its parts' signs follow that.", "A field E changes the refractive index n by −n³rE/2.", "The remaining notes are on the crystal's structure and ground state.", "In a crystal of molecules, the gap in r²SCAN+rVV10 was typically 35 to 45% narrower than by G₀W₀ in our tests."], "values": {"largest_r_pm_per_V": 2.05, "largest_n3r_pm_per_V": 8.64, "largest_n3r_over_the_permittivity_along_the_field_pm_per_V": 3.8, "of_the_largest_r": {"light_polarised": "at θ = 51° from z and φ = 30° from x", "field": "at θ = 78° from z and φ = −150° from x", "electrons_part_pm_per_V": 0.0, "ions_part_pm_per_V": 2.05, "clamped_permittivity_along_the_field": 2.33, "vibrations_that_give_most": [{"frequency_cm-1": 109, "part_pm_per_V": 2.2, "kinetic_energy": "56% on O and 41% on S"}]}, "of_the_largest_n3r": {"light_polarised": "at θ = 39° from z and φ = 30° from x", "field": "at θ = 85° from z and φ = −150° from x", "refractive_index": 1.652, "r_pm_per_V": 1.92, "electrons_part_pm_per_V": -0.15, "ions_part_pm_per_V": 2.06, "vibrations_that_give_most": [{"frequency_cm-1": 109, "part_pm_per_V": 2.21, "kinetic_energy": "56% on O and 41% on S"}]}, "r_pm_per_V": {"r51": 1.78, "r13": -0.95, "r22": -0.43, "r33": 0.34}, "electrons_parts_pm_per_V": {"r51": -0.35, "r13": -0.55, "r22": -0.48, "r33": 0.12}, "ions_parts_pm_per_V": {"r51": 2.14, "r13": -0.4, "r22": 0.05, "r33": 0.21}, "refractive_indices_for_light_polarised": {"across c": 1.459, "along c": 1.825}}, "measured": ["Measured on OCS (R3m): refractive index 1.574 (film, at 670 nm, 50 K, two-angle laser interferometry)."], "structure": {"cell": {"a": 6.016, "c": 5.821}, "sites": [["C", "3a", 0, 0, 0], ["O", "3a", 0, 0, 0.1992], ["S", "3a", 0, 0, 0.7324]], "relaxed_in": "r²SCAN+rVV10", "starting_structure": "a calculated one from the Materials Project"}, "ground_state": {"method": "r²SCAN+rVV10", "program": "dft", "energy_above_hull_meV_per_atom": 162, "magnetic_order": "none"}, "notes_on_the_results": {"notes": ["The electrons' response keeps r²SCAN's own gap, which is about 5.1 eV on its k-mesh, though a mesh can miss the band edges. The cell is clamped, as above its acoustic resonances, so the part that a piezoelectric strain adds is left out.", "The ratio of n³r to the clamped permittivity along the field is largest for about the same light and field as n³r.", "The tests that give the known error had no molecular crystal."]}, "run_times": {"this_property": ["r²SCAN DFPT Raman tensors and χ⁽²⁾ with their ground state (3 atoms, 4×4×4 k-mesh, 8×8×8 k-mesh for the field's response in a reduced basis): 78 s on 16 vCPUs (AMD EPYC).", "r²SCAN+rVV10 finite-difference Γ-point phonons with their ground state (3 atoms, 160 k-points): 89 s on 4 vCPUs (AMD EPYC).", "r²SCAN DFPT permittivity and Born charges with their ground state (3 atoms, 160 k-points, 160-point k-mesh for the field's response in a reduced basis): 39 s on 4 vCPUs (AMD EPYC).", "Together these used 29 vCPU-minutes."]}}